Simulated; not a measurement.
{"material": "amorphous SiO₂/largely crystalline HfO₂ with an oxide layer of 75% Ce and 25% Lu", "family": "dipole layers between amorphous silica and largely crystalline hafnia", "design": {"dopant": "Lu", "codopant": "Ce", "share": 75}, "added_cations_1e14_per_cm2": {"Ce": 5.44, "Lu": 1.81}, "method": "Learned potentials made this structure. NEP89 quenched the two films, and PET-MAD relaxed them, and then, with every mass set to 25 u, melted the middle of the stack at 5000 K, held it at 3200 K for 4.5 ps, cooled it to 1400 K in 9 ps and then to 100 K, and relaxed it. r²SCAN at 500 eV (PAW, Γ point, dipole correction) then relaxed it for up to 12 steps, towards 0.12 eV/Å. Atoms tagged 0 stayed where the potentials put them, and those tagged 2 moved as one body. The undoped stacks' and crystalline oxides' values were calculated beforehand in the DFT code, with the same PAW files. A threshold shift is the vacuum step of a blank, which is the same stack with a layer of HfO₂, less this stack's.", "check_against_measurements": "This method missed its check: for six elements, differences between mean shifts were 0.32 V off, where 0.25 was allowed and predicting no change gives 0.44. That supports a large change's direction, and not its size. The other quantities are unchecked. No measured shift was compared for Ce. No measured shift was compared for Lu.", "limits": "There is no silicon channel, gate metal or fixed charge, and the layer was put at the interface by hand. The potentials have no explicit long-range electrostatics. PET-MAD's energies favour large dipoles more than r²SCAN's do, so it probably exaggerates differences between layers. The slab's free faces can set its gap. The melt's height is fixed by an assumed volume for each oxide, which the added thickness mostly repeats.", "note": "This is one small glass. Its step scatters from glass to glass by 0.6 to 1.2 V, depending on the layer, so only the mean of many is a prediction. A state's shares are as the DFT code divides it among the atoms, and another division would give other shares.", "zero_of_the_shifts": "The blank only adds HfO₂ to HfO₂, which should shift nothing, yet its vacuum step lies 0.26 ± 0.05 V from that of the stack with no layer, for an unknown cause. So the zero of these shifts is unsure by about that much, and those from the blank were mostly more negative than the measured ones.", "threshold_shift_of_all_cells_V": {"mean": -0.427, "standard_error": 0.062, "cells": 127, "mean_from_the_stack_with_no_layer": -0.159}, "r2SCAN": {"vacuum_step_hafnia_less_silica_eV": -2.901, "slab_gap_eV": 0.925, "highest_filled_state_shares": {"O": 0.92, "Si": 0.03, "Hf": 0.0, "Ce": 0.05, "Lu": 0.0}, "lowest_empty_state_shares": {"O": 0.04, "Si": 0.0, "Hf": 0.0, "Ce": 0.96, "Lu": 0.0}, "threshold_shift_V": 2.153, "largest_force_left_eV_per_angstrom": 0.114, "dopants": {"Ce": {"effective_coordination_number": 5.24, "oxygen_bond_angstrom": 2.272, "share_of_its_oxygens_on_Si": 0.55, "share_of_its_oxygens_on_Hf": 0.48}, "Lu": {"effective_coordination_number": 4.61, "oxygen_bond_angstrom": 2.19, "share_of_its_oxygens_on_Si": 0.82, "share_of_its_oxygens_on_Hf": 0.09}}, "Si_O_Si_bridges": 36, "oxygens_on_one_Si": 24, "O_O_bonds": 0}, "structure_from_the_learned_potentials": {"cell_angstrom": [10.5, 10.5, 29.0], "elements": "O Si Si O Si Si O O O O O O O O Si Si O Si O O Si O Si O O O O O O O O O Si Si Si Si O Si O O O O O O O O O Si Si Si O O Si O Si Si Si O O Si O Si O O O O O O O O Si O O O O Hf O Hf Hf O O Hf O O Hf O O O O O O O O O Hf O O O O Hf Hf O Hf Hf Hf O O Hf O Hf O O Hf Hf Hf O Hf O Hf Hf O Hf O O O O O O O O O O O O Hf O O Hf O O Hf Hf O O O Ce O Ce O O O O O Ce Ce Lu O Ce O O O O O Ce O Lu O", "tags": "00111101010010011110101010000111100000111001111110000100010111100000100121211221211121122222111212121221122221222221121211111112212111122221121211111111111111111111111", "positions_angstrom": [[3.792, 8.636, 7.582], [7.759, 6.128, 5.849], [0.141, 10.003, 11.374], [4.205, 10.009, 11.773], [0.564, 8.108, 8.871], [2.996, 0.603, 11.807], [2.529, 9.743, 5.653], [4.211, 5.33, 9.799], [0.84, 8.974, 7.457], [9.583, 7.417, 8.78], [9.82, 1.981, 7.985], [0.315, 0.647, 5.965], [3.006, 1.269, 10.355], [5.934, 2.507, 5.559], [5.158, 8.145, 8.324], [6.72, 9.197, 13.665], [8.289, 3.218, 12.012], [3.08, 1.717, 8.796], [6.913, 0.175, 14.195], [5.305, 6.587, 7.941], [5.628, 5.382, 16.889], [7.894, 6.068, 7.46], [4.392, 5.166, 11.416], [7.062, 10.428, 5.513], [3.962, 6.589, 12.169], [6.581, 5.103, 5.401], [7.075, 1.338, 7.711], [5.059, 8.904, 5.276], [7.426, 7.683, 5.44], [6.178, 0.24, 10.055], [5.158, 8.373, 9.912], [6.76, 2.7, 9.78], [2.595, 6.563, 13.115], [0.003, 4.905, 5.988], [1.467, 10.311, 6.738], [2.9, 5.617, 5.782], [6.392, 8.9, 7.581], [5.436, 4.038, 5.867], [3.178, 4.179, 11.696], [6.667, 9.087, 12.011], [6.418, 3.659, 13.92], [0.161, 3.307, 5.835], [8.515, 2.015, 5.662], [5.422, 8.374, 14.154], [1.521, 0.02, 12.097], [1.517, 6.858, 9.352], [2.241, 0.405, 15.164], [7.245, 4.234, 12.664], [6.089, 1.469, 8.991], [7.073, 1.446, 6.093], [10.377, 5.223, 7.587], [4.625, 1.343, 8.291], [3.629, 8.592, 5.946], [9.076, 4.843, 9.663], [6.535, 8.962, 5.942], [9.963, 1.967, 6.365], [4.356, 5.309, 8.206], [4.207, 4.692, 16.583], [9.2, 5.596, 5.267], [2.945, 1.762, 14.647], [3.304, 1.604, 13.07], [5.543, 9.571, 10.954], [0.572, 9.235, 10.025], [1.372, 5.433, 5.314], [4.016, 4.548, 5.195], [2.956, 5.472, 7.408], [5.168, 4.098, 7.482], [2.117, 0.875, 7.812], [10.066, 8.881, 12.47], [3.246, 7.139, 5.375], [9.157, 5.873, 8.44], [2.001, 3.108, 14.948], [4.101, 7.496, 23.805], [0.654, 3.966, 20.148], [0.603, 10.31, 23.76], [5.893, 10.443, 19.738], [4.307, 1.186, 19.452], [0.603, 3.69, 22.27], [4.103, 8.942, 22.283], [9.647, 0.725, 11.024], [5.855, 5.105, 21.788], [0.58, 7.978, 18.257], [7.526, 6.478, 19.723], [5.796, 9.23, 18.161], [4.102, 3.689, 22.272], [0.578, 9.219, 20.067], [7.557, 3.949, 20.161], [5.855, 10.355, 21.798], [0.602, 5.055, 23.745], [7.6, 10.309, 23.759], [7.605, 5.056, 23.745], [2.353, 5.104, 21.789], [2.298, 6.681, 17.94], [9.274, 2.765, 14.649], [0.541, 2.683, 18.575], [7.6, 2.252, 23.801], [0.672, 8.225, 16.126], [7.6, 7.496, 23.803], [0.602, 1.246, 20.024], [5.852, 6.351, 23.375], [2.118, 4.922, 15.863], [4.101, 2.25, 23.803], [0.603, 8.943, 22.285], [2.372, 8.961, 15.433], [7.756, 2.741, 18.472], [2.353, 2.575, 21.988], [9.353, 7.829, 21.993], [7.602, 8.942, 22.284], [9.351, 10.355, 21.803], [9.334, 5.433, 19.648], [5.852, 7.828, 21.992], [2.352, 10.356, 21.8], [9.352, 6.35, 23.375], [9.351, 1.108, 23.384], [2.352, 6.351, 23.375], [9.383, 9.297, 18.089], [2.32, 5.372, 19.588], [0.602, 2.252, 23.799], [9.36, 0.065, 19.669], [5.852, 1.104, 23.382], [3.88, 8.236, 16.372], [2.348, 0.151, 19.654], [0.599, 6.504, 19.82], [2.202, 1.553, 18.087], [7.488, 1.222, 19.779], [6.236, 4.31, 18.018], [9.401, 1.523, 18.153], [9.352, 2.576, 21.989], [4.106, 10.308, 23.757], [8.19, 5.501, 13.179], [4.104, 5.055, 23.745], [9.384, 4.018, 18.218], [9.402, 6.736, 17.983], [5.524, 6.625, 17.968], [3.954, 8.034, 18.337], [9.353, 5.104, 21.787], [5.851, 2.576, 21.988], [7.601, 3.691, 22.27], [2.353, 7.83, 21.993], [4.102, 3.992, 19.92], [5.754, 5.4, 19.77], [2.352, 1.106, 23.383], [7.651, 9.212, 20.122], [0.602, 7.496, 23.804], [0.388, 3.393, 11.177], [10.263, 3.691, 13.38], [4.308, 1.964, 15.54], [4.129, 2.624, 17.817], [2.578, 3.256, 8.829], [4.013, 6.544, 19.908], [5.973, 5.028, 11.859], [6.408, 1.922, 17.228], [3.175, 5.811, 14.449], [10.044, 7.358, 13.844], [8.978, 2.532, 9.932], [6.232, 6.506, 13.882], [2.102, 8.027, 13.678], [1.582, 4.771, 10.096], [4.052, 9.258, 20.134], [2.278, 9.317, 18.154], [1.208, 5.988, 12.442], [1.962, 4.109, 17.868], [7.894, 8.08, 14.143], [7.639, 7.963, 18.032], [0.408, 5.486, 15.05], [6.445, 1.929, 15.059], [6.643, 5.896, 15.814]]}, "structure_after_r2SCAN": {"cell_angstrom": [10.5, 10.5, 29.0], "elements": "O Si Si O Si Si O O O O O O O O Si Si O Si O O Si O Si O O O O O O O O O Si Si Si Si O Si O O O O O O O O O Si Si Si O O Si O Si Si Si O O Si O Si O O O O O O O O Si O O O O Hf O Hf Hf O O Hf O O Hf O O O O O O O O O Hf O O O O Hf Hf O Hf Hf Hf O O Hf O Hf O O Hf Hf Hf O Hf O Hf Hf O Hf O O O O O O O O O O O O Hf O O Hf O O Hf Hf O O O Ce O Ce O O O O O Ce Ce Lu O Ce O O O O O Ce O Lu O", "tags": "00111101010010011110101010000111100000111001111110000100010111100000100121211221211121122222111212121221122221222221121211111112212111122221121211111111111111111111111", "positions_angstrom": [[3.792, 8.636, 7.582], [7.759, 6.128, 5.849], [0.122, 9.996, 11.358], [4.248, 9.988, 11.785], [0.541, 8.124, 8.855], [2.996, 0.53, 11.743], [2.529, 9.743, 5.653], [4.096, 5.346, 9.775], [0.84, 8.974, 7.457], [9.567, 7.412, 8.802], [9.82, 1.981, 7.985], [0.315, 0.647, 5.965], [3.003, 1.172, 10.298], [5.934, 2.507, 5.559], [5.158, 8.145, 8.324], [6.825, 9.183, 13.571], [8.044, 3.004, 12.064], [3.076, 1.711, 8.781], [7.109, 0.167, 14.013], [5.305, 6.587, 7.941], [5.388, 5.179, 16.506], [7.894, 6.068, 7.46], [4.324, 5.152, 11.359], [7.062, 10.428, 5.513], [4.036, 6.592, 12.171], [6.581, 5.103, 5.401], [7.075, 1.338, 7.711], [5.059, 8.904, 5.276], [7.426, 7.683, 5.44], [6.205, 0.242, 10.054], [5.132, 8.364, 9.908], [6.707, 2.72, 9.757], [2.563, 6.674, 12.966], [0.003, 4.905, 5.988], [1.467, 10.311, 6.738], [2.9, 5.617, 5.782], [6.392, 8.9, 7.581], [5.436, 4.038, 5.867], [3.083, 4.233, 11.707], [6.69, 8.98, 11.932], [6.124, 3.683, 13.803], [0.161, 3.307, 5.835], [8.515, 2.015, 5.662], [5.521, 8.453, 14.17], [1.531, -0.056, 12.054], [1.492, 6.878, 9.343], [2.048, 0.381, 14.939], [7.062, 4.156, 12.583], [6.078, 1.462, 8.978], [7.073, 1.446, 6.093], [10.377, 5.223, 7.587], [4.625, 1.343, 8.291], [3.629, 8.592, 5.946], [9.083, 4.827, 9.661], [6.535, 8.962, 5.942], [9.963, 1.967, 6.365], [4.356, 5.309, 8.206], [3.966, 4.5, 16.231], [9.2, 5.596, 5.267], [2.8, 1.724, 14.458], [3.256, 1.624, 12.918], [5.557, 9.555, 10.922], [0.505, 9.285, 9.972], [1.372, 5.433, 5.314], [4.016, 4.548, 5.195], [2.956, 5.472, 7.408], [5.168, 4.098, 7.482], [2.117, 0.875, 7.812], [9.998, 8.863, 12.388], [3.246, 7.139, 5.375], [9.157, 5.873, 8.44], [1.816, 3.007, 14.787], [3.804, 7.266, 23.39], [0.371, 3.734, 19.761], [0.306, 10.08, 23.345], [5.638, 10.261, 19.316], [4.004, 0.954, 19.112], [0.306, 3.46, 21.855], [3.806, 8.712, 21.868], [9.675, 0.784, 11.129], [5.558, 4.875, 21.373], [0.242, 7.744, 17.834], [7.232, 6.261, 19.277], [5.522, 8.978, 17.789], [3.805, 3.459, 21.857], [0.292, 8.976, 19.652], [7.262, 3.743, 19.763], [5.557, 10.125, 21.383], [0.305, 4.825, 23.33], [7.303, 10.079, 23.344], [7.308, 4.826, 23.33], [2.056, 4.874, 21.374], [2.009, 6.413, 17.471], [8.656, 2.626, 14.843], [0.277, 2.435, 18.198], [7.303, 2.022, 23.386], [0.399, 7.969, 15.72], [7.303, 7.266, 23.388], [0.322, 1.007, 19.644], [5.554, 6.122, 22.96], [1.862, 4.887, 15.647], [3.803, 2.02, 23.388], [0.306, 8.713, 21.87], [2.111, 8.946, 15.285], [7.51, 2.488, 18.14], [2.056, 2.345, 21.573], [9.056, 7.599, 21.578], [7.305, 8.713, 21.869], [9.054, 10.125, 21.388], [9.033, 5.213, 19.229], [5.554, 7.598, 21.577], [2.054, 10.126, 21.386], [9.054, 6.12, 22.96], [9.054, 0.878, 22.969], [2.055, 6.121, 22.96], [9.085, 9.044, 17.674], [2.021, 5.141, 19.203], [0.305, 2.022, 23.384], [9.076, -0.194, 19.268], [5.554, 0.874, 22.967], [3.658, 8.105, 16.029], [2.067, -0.078, 19.243], [0.308, 6.278, 19.385], [1.934, 1.317, 17.719], [7.253, 1.006, 19.486], [6.022, 4.084, 17.584], [9.13, 1.271, 17.785], [9.054, 2.346, 21.574], [3.809, 10.078, 23.342], [8.059, 5.396, 13.044], [3.806, 4.825, 23.33], [9.125, 3.784, 17.847], [9.103, 6.486, 17.544], [5.206, 6.387, 17.618], [3.682, 7.811, 17.953], [9.056, 4.874, 21.372], [5.553, 2.346, 21.574], [7.304, 3.461, 21.855], [2.056, 7.6, 21.578], [3.853, 3.753, 19.518], [5.469, 5.171, 19.369], [2.055, 0.876, 22.968], [7.359, 8.981, 19.7], [0.305, 7.266, 23.389], [0.177, 3.484, 11.427], [9.92, 3.269, 13.436], [4.17, 1.858, 15.346], [3.88, 2.434, 17.473], [2.529, 3.234, 8.904], [3.698, 6.305, 19.526], [5.919, 4.975, 11.667], [6.102, 1.574, 17.058], [2.905, 5.838, 14.309], [9.946, 7.155, 13.559], [8.915, 2.512, 9.903], [6.121, 6.552, 13.606], [2.143, 8.152, 13.486], [1.497, 4.791, 10.114], [3.752, 9.026, 19.714], [1.954, 9.086, 17.7], [1.208, 6.21, 12.187], [1.726, 3.868, 17.557], [7.933, 8.0, 14.02], [7.319, 7.707, 17.538], [0.14, 5.181, 14.703], [6.51, 1.902, 14.867], [6.439, 5.87, 15.558]]}, "run_times": ["melt and quench of 2 cells with the learned potential PET-MAD, 64 runs (167 atoms): 2,022 to 11,481 s each on 4 vCPUs (AMD EPYC, Intel Xeon).", "r²SCAN relaxation, 128 runs (167 atoms): 419 to 11,751 s each on 16 vCPUs (AMD EPYC, Intel Xeon).", "HSE06 single point, 4 runs (167 atoms): 603 to 1,278 s each on 16 vCPUs (AMD EPYC, Intel Xeon)."]}